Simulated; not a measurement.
{"formula": "YHf2Ni9", "space_group": "R-3m", "property": "plasma frequency and Fermi velocity", "method": {"name": "r²SCAN", "program": "The DFT code and BoltzTraP2 26.3.1", "known_error": "In our tests on 28 metals, its plasma frequencies missed the measured ones by 13% in the median and were mostly too high, most of all in the magnets Fe and FeSn, at 1.7 and 2.6 times the measured."}, "notes": ["BoltzTraP2 interpolated the bands from 1030 irreducible k-points. The sums over the Fermi surface are at 300 K, without spin–orbit coupling. The plasma frequency is Drude's, unscreened. All electrons are taken to have one mean free path λ, which isn't calculated. Correlations that make electrons heavier are left out.", "These are the figures of the magnetic order that is given, and can change much with that order."], "caution": "The crystal's structure or ground state is in some doubt; see the notes after the results.", "values": {"plasma_frequency_eV": 2.62, "rms_fermi_velocity_1e5_m_per_s": 2.05, "resistivity_times_mean_free_path_1e-16_ohm_m2": 17.0, "lowest_plasma_frequency_eV": 2.41, "highest_plasma_frequency_eV": 2.72, "resistivity_times_mean_free_path_along_best_axis_1e-16_ohm_m2": 15.8, "resistivity_times_mean_free_path_along_worst_axis_1e-16_ohm_m2": 20.1, "spin_polarisation_of_current_percent": -4}, "structure": {"cell": {"a": 4.836, "c": 23.514}, "sites": [["Y", "3a", 0, 0, 0], ["Hf", "6c", 0, 0, 0.14], ["Ni", "3b", 0, 0, 0.5], ["Ni", "6c", 0, 0, 0.3338], ["Ni", "18h", 0.1642, 0.8358, 0.2478]], "relaxed_in": "r²SCAN", "starting_structure": "a calculated one from the Alexandria database"}, "ground_state": {"method": "r²SCAN", "program": "dft", "energy_above_hull_meV_per_atom": 40, "magnetic_order": "ferromagnetic", "kind_of_order_is_decided_in_this_method": false}, "notes_on_the_results": {"notes": ["The plasma frequency is 2.72 eV in the ab plane and 2.41 along c, with a root mean square of 2.62.", "The resistivity times λ is 15.8 × 10⁻¹⁶ Ω m² in the ab plane and 20.1 along c, with a harmonic mean of 17.0.", "The mean plasma frequency is 1.82 eV for the majority spin and 1.90 eV for the minority spin, which add in squares. In these sums the two spins have 0.19 and 0.64 states per eV and atom, with root-mean-square velocities of 2.95 and 1.69 × 10⁵ m/s. With one relaxation time, the current's spin polarisation is 4%, in favour of the minority spin.", "The remaining notes are on the crystal's structure and ground state.", "The magnetic order is undecided, since the lowest states are too close to rank with confidence. DFT often gives a metal weak moments that the real one lacks, so this one's may not be real."]}, "run_times": {"this_property": ["r²SCAN single point with band energies, 9 runs (12 atoms, 500 k-points, spin-polarised): from 18 s (bands at 144 k-points) to 66 s (bands at 343 k-points) on 16 vCPUs, summing to 6.0 min.", "BoltzTraP2, band interpolation and Boltzmann transport, 4 runs (12 atoms): from 5 s (20 bands, 58 irreducible k-points) to 12 s (21 bands, 1,030 irreducible k-points) on 4 vCPUs (Intel Xeon), summing to 30 s.", "Together these used 99 vCPU-minutes."]}}